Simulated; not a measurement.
{"formula": "ThNCl", "space_group": "P4/nmm", "property": "lattice thermal conductivity", "of": {"temperature_K": 300}, "method": {"name": "the phonons' Boltzmann equation with three-phonon, four-phonon and isotope scattering, and wave-like tunnelling between branches, on forces from r²SCAN", "program": "The DFT code, phono3py 4.13 and FourPhonon 1.3, with our own scripts for the force constants", "known_error": "In our test of r²SCAN near 300 K on 44 crystals that are bonded in three dimensions, it lay typically 13% above single crystals' measured values and 50% above polycrystals', and one in ten was off by a factor of 2."}, "notes": ["The crystal is taken as perfectly ordered, and any mixing of its elements on one kind of site, as in a solid solution, would usually lower the conductivity, and greatly if their masses differ widely.", "The conductivity is a mean over directions, for the perfect lattice as it is at 0 K, whether or not that survives to this temperature.", "The force constants were fitted to the forces in 108 randomly displaced supercells, with Born charges found by perturbation theory with r²SCAN.", "The strongest bonds set the cubic forces' share, which says little of a loosely held atom.", "The carriers' medians are weighted by the heat that each mode carries, and that of the free path needn't be the product of the other two. These medians follow whichever modes still carry the heat, so more scattering can raise them.", "The carriers' speed along a direction is only its part that way, and the figures that name no direction are of the mean.", "Branches are counted from the lowest at each wavevector.", "The phonons' mesh has 2,025 wavevectors, and a listed mode's share of the heat is that of all its equivalent wavevectors together. The modes nearest Γ also stand for the longer waves that the mesh misses, so their shares, and those of the lowest frequencies, depend on the mesh.", "Tunnelling between branches is in the conductivity, and is left out of the shares of the heat and of the medians.", "The grains' walls are taken to scatter every phonon. The values by axis within one grain include tunnelling.", "Wavevectors q are in the reciprocal axes of the conventional cell.", "The vibrations are calculated without spin–orbit coupling, which can shift them with such heavy atoms.", "The remaining notes are on the crystal's structure and ground state.", "The gap in r²SCAN is typically 20 to 30% too narrow, by our tests."], "caution": "Some of these results are doubtful; see the notes after them.", "values": {"conductivity_W_per_m_K": 8.0, "conductivity_by_axis_W_per_m_K": {"a": 11, "b": 11, "c": 1.8}, "isotopically_pure_conductivity_W_per_m_K": 8.0, "conductivity_in_100_nm_grains_W_per_m_K": 6.1, "conductivity_by_axis_within_one_100_nm_grain_W_per_m_K": {"a": 8.6, "b": 8.6, "c": 1.2}, "frequency_below_which_heat_is_carried_in_100_nm_grains_cm-1": {"50%": 122, "90%": 446}, "percent_of_heat_by_the_lowest_three_branches_in_100_nm_grains": 44, "lattice_thermal_diffusivity_mm2_per_s": 4.4, "isochoric_heat_capacity_MJ_per_m3_K": 1.82, "heat_carriers": {"median_free_path_nm": 15, "median_speed_km_per_s": 2.5, "median_lifetime_ps": 7.6, "percent_of_heat_capacity_that_carries_half_the_heat": 7.1}, "heat_carriers_along_the_best_direction": {"median_speed_km_per_s": 2.2, "median_lifetime_ps": 7.3, "percent_of_heat_capacity_that_carries_half_the_heat": 4.5}, "heat_carriers_along_the_worst_direction": {"median_speed_km_per_s": 1.6, "median_lifetime_ps": 18, "percent_of_heat_capacity_that_carries_half_the_heat": 0.34}, "frequency_below_which_heat_is_carried_cm-1": {"50%": 84, "90%": 431}, "percent_of_heat_by_frequency_cm-1": {"0 to 50": 27, "50 to 100": 27, "100 to 150": 13, "150 to 200": 7, "200 to 250": 0, "250 to 300": 0, "300 to 350": 0, "350 to 400": 7, "400 to 450": 11, "450 to 500": 4, "over 500": 3}, "percent_of_heat_by_branch": {"1": 15, "2": 21, "3": 17, "4": 1, "5": 3, "6": 3, "7 to 18": 39}, "modes_that_carry_the_most_heat": [{"branch": 3, "at": "q = (1/15, 0, 0)", "equivalent_wavevectors": 4, "frequency_cm-1": 26, "speed_km_per_s": 4.7, "lifetime_ps": 110, "percent_of_heat": 3.9}, {"branch": 2, "at": "q = (1/15, 1/15, 0)", "equivalent_wavevectors": 4, "frequency_cm-1": 22, "speed_km_per_s": 2.8, "lifetime_ps": 190, "percent_of_heat": 2.1}, {"branch": 3, "at": "q = (1/15, 0, 1/9)", "equivalent_wavevectors": 8, "frequency_cm-1": 31, "speed_km_per_s": 4.1, "lifetime_ps": 30, "percent_of_heat": 1.4}, {"branch": 1, "at": "q = (1/15, 0, 1/9)", "equivalent_wavevectors": 8, "frequency_cm-1": 16, "speed_km_per_s": 2.1, "lifetime_ps": 92, "percent_of_heat": 1.1}, {"branch": 2, "at": "q = (1/15, 1/15, 1/9)", "equivalent_wavevectors": 8, "frequency_cm-1": 24, "speed_km_per_s": 2.6, "lifetime_ps": 63, "percent_of_heat": 1.1}, {"branch": 2, "at": "q = (1/15, 0, 0)", "equivalent_wavevectors": 4, "frequency_cm-1": 18, "speed_km_per_s": 3.3, "lifetime_ps": 54, "percent_of_heat": 1.0}, {"branch": 2, "at": "q = (1/15, 0, 1/9)", "equivalent_wavevectors": 8, "frequency_cm-1": 21, "speed_km_per_s": 3.0, "lifetime_ps": 37, "percent_of_heat": 0.9}, {"branch": 2, "at": "q = (2/15, 1/15, 1/9)", "equivalent_wavevectors": 16, "frequency_cm-1": 37, "speed_km_per_s": 2.8, "lifetime_ps": 26, "percent_of_heat": 0.9}], "heat_capacity_weighted_anharmonic_linewidth_percent_of_frequency": 1.6, "cubic_forces_at_classical_thermal_displacements_percent_of_harmonic": 11, "four_phonon_percent_of_heat_carrying_phonons_scattering": 10, "tunnelling_percent_of_conductivity": 2}, "structure": {"origin_choice": 2, "cell": {"a": 4.089, "c": 7.01}, "sites": [["Th", "2c", 0.25, 0.25, 0.1646], ["N", "2a", 0.75, 0.25, 0], ["Cl", "2c", 0.25, 0.25, 0.6227]], "relaxed_in": "r²SCAN", "starting_structure": "a calculated one from the Materials Project"}, "ground_state": {"method": "r²SCAN", "program": "dft", "energy_above_hull_meV_per_atom": 0, "magnetic_order": "none"}, "notes_on_the_results": {"notes": ["The conductivity would be 13% higher without four-phonon scattering, and 2% lower in the relaxation-time approximation.", "Our own correction for the longest sound waves, which phono3py's mesh samples poorly, gives 6% of the conductivity.", "By the fitted force constants, the lowest optical mode at Γ is 93 cm⁻¹, moving the atoms mostly perpendicular to c, with 87% of its kinetic energy on Cl and 13% on Th; and the lowest mode of the waves that double the cell, at Z, is 30 cm⁻¹, moving the atoms mostly perpendicular to c, with 94% of its kinetic energy on Th. Under 40 cm⁻¹ the fit can be off by tens of cm⁻¹, and can hide a weak instability. A mode can be low because its atoms are heavy, so these shares needn't show which atom is held most loosely.", "A separate calculation of its harmonic spectrum, by frozen waves, found no imaginary mode at its own wavevectors."]}, "run_times": {"this_property": ["Drawing of randomly displaced supercells: 1 s on 4 vCPUs (Intel Xeon).", "r²SCAN single point, 112 runs: from 8 s (18 atoms, 9 k-points) to 30 s (30 atoms, 12 k-points) on 4 vCPUs (AMD EPYC), summing to 31 min.", "r²SCAN DFPT permittivity and Born charges with their ground state (6 atoms, 72 k-points, further k-points of its own for the field's response): 12 s on 4 vCPUs (Intel Xeon 6975P-C).", "phono3py and FourPhonon, phonon Boltzmann transport with three-phonon scattering and randomly sampled four-phonon processes, after a fit of force constants to given forces (6 atoms, 2,025 three-phonon q-points): 4.2 min on 16 vCPUs (AMD EPYC).", "Together these used 3.2 vCPU-hours."]}}